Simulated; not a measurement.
{"formula": "BaCu(CO3)F2", "space_group": "Pbcm", "property": "orbital make-up of the electronic states", "method": {"name": "r²SCAN, with Löwdin's projections of the states", "program": "our DFT code", "known_error": "In our tests on 61 crystals, our DFT code and VASP agreed within 0.05 eV on a centre and 1 point on a share nine times in ten, but another choice of orbitals often changes a share by 10 to 60% of itself, and typically moves a centre by 0.1 eV, or by 0.3 for an early metal's d and 0.7 for a metal's p."}, "notes": ["Our DFT code projects the states on free atoms' orbitals, made orthogonal by Löwdin's method, and our own script averages over energy, so counts and shares are approximate.", "A shell's centre is the mean energy of the middle 80% of its filled states, over all its element's atoms, and its marks are the means around their 10% and 90% points. Its count includes its share of the bonds, so a formally empty shell has one too.", "What a shell has below the lowest energy that is counted, as in the 2s bands of N, O and F, is left out, so its count can be short.", "Energies are from the valence-band top, and states are counted down to −12 eV, or −17 for Ba 5p. A shell may have gaps between its marks, so its centre is a mean and needn't be a level. Weight in a distant band can pull a mark far out, and the centre too.", "The shares of the highest filled and the lowest empty state are means over any states that are degenerate with them. Those within 0.3 eV can differ, since a flatter band nearby can outweigh that state.", "The rest of the states lies in shells that aren't named, such as most elements' outer s, or in no orbital, as between the atoms. Most metals' empty p shells aren't projected on, so their neighbours' counts and shares take in part of that weight.", "The empty d shell of Ba is projected on for the shares, and not for the counts.", "The d shell of Ba is wide enough to take in part of the neighbours' states, so its weight in the filled states can be too high.", "These states are calculated without spin–orbit coupling, which would split Ba 5p.", "The remaining notes are on the crystal's structure and ground state.", "r²SCAN can choose the wrong magnetic order, or give one to a crystal that really has none."], "caution": "The crystal's structure or ground state is in some doubt; see the notes after the results.", "values": {"filled_shells": {"Ba 5p": {"electrons_per_atom": 6.0, "centre_eV": -11.42, "lower_mark_eV": -11.6, "upper_mark_eV": -10.2}, "Cu 3d": {"electrons_per_atom": 9.2, "centre_eV": -2.37, "lower_mark_eV": -5.0, "upper_mark_eV": -1.0}, "C 2p": {"electrons_per_atom": 1.4, "centre_eV": -7.17, "lower_mark_eV": -8.0, "upper_mark_eV": -5.8}, "O 2p": {"electrons_per_atom": 4.8, "centre_eV": -4.48, "lower_mark_eV": -8.5, "upper_mark_eV": -1.7}, "F 2p": {"electrons_per_atom": 5.8, "centre_eV": -4.06, "lower_mark_eV": -5.4, "upper_mark_eV": -2.4}}, "shares_within_0.3_eV_of_the_valence_band_top_percent": {"Cu 3d": 58, "O 2p": 35, "F 2p": 4, "the rest": 2}, "shares_within_0.3_eV_of_the_conduction_band_bottom_percent": {"Cu 3d": 67, "O 2p": 16, "F 2p": 13, "Ba 5d": 1, "the rest": 3}, "shares_of_the_highest_filled_state_percent": {"Cu 3d": 58, "O 2p": 35, "F 2p": 5, "the rest": 2}, "shares_of_the_lowest_empty_state_percent": {"Cu 3d": 71, "F 2p": 14, "O 2p": 10, "Ba 5d": 2, "the rest": 4}, "other_spins_edge_below_the_valence_band_top_eV": 0.32, "other_spins_edge_above_the_conduction_band_bottom_eV": 3.63, "top_and_bottom_have_opposite_spins": false}, "structure": {"cell": {"a": 4.91, "b": 8.521, "c": 9.537}, "sites": [["Ba", "4c", 0.2262, 0.25, 0], ["Cu", "4d", 0.256, 0.5868, 0.25], ["C", "4d", 0.2908, 0.9165, 0.25], ["O", "4d", 0.1185, 0.803, 0.25], ["O", "4d", 0.2105, 0.0577, 0.25], ["O", "4d", 0.4509, 0.3847, 0.25], ["F", "8e", 0.2605, 0.5854, 0.0495]], "relaxed_in": "r²SCAN", "starting_structure": "a measured one from the Crystallography Open Database"}, "ground_state": {"method": "r²SCAN", "program": "our DFT code", "energy_above_hull_meV_per_atom": 0, "magnetic_order": "ferromagnetic", "kind_of_order_is_decided_in_this_method": false}, "notes_on_the_results": {"notes": ["The highest energy at which Ba 5p holds most of the states is −11.26 eV, and the next band begins 1.15 eV above that.", "The remaining notes are on the crystal's structure and ground state.", "The magnetic order is undecided, since the lowest states are too close to rank with confidence.", "Without a U, the gap in r²SCAN of a compound with moments on an open d shell can be several times too narrow."]}, "run_times": {"this_property": ["Our DFT code, r²SCAN single point with density of states, 2 runs (32 atoms, 45 k-points, 462-point k-mesh for the density of states, spin-polarised): 85 to 87 s each on 16 vCPUs (AMD EPYC).", "Of these, the runs added for the analysis of the shells (methods run: r²SCAN) used 23 vCPU-minutes.", "Of these, the runs added for the analysis of the band edges (methods run: r²SCAN) used 23 vCPU-minutes.", "A calculation may also rest on runs that weren't added for it."]}}